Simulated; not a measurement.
{"material": "amorphous Fe₄₈P₂₁Co₁₇B₁₄", "nominal_atomic_percent": {"B": 14.0, "Co": 17.0, "Fe": 48.0, "P": 21.0}, "how_its_cells_were_made": "The learned potential PET-OMat-S 1.0 cooled 4 melts of about 100 atoms (starting temperature 2400 to 2500 K) at 66 to 70 K/ps, with its pressure corrected to DFT's, to 45% of their starting temperature, and then to 300 K in a few ps. VASP, in r²SCAN at one k-point, with collinear spin from a ferromagnetic start, then relaxed each glass's atoms and volume at 0 K. So fast a quench leaves more disorder than a real glass has, and the composition may really crystallise or unmix.", "cell": "Number 4 of 4. One cell's values scatter about the glass's.", "atoms_in_the_cell": {"B": 14, "Co": 17, "Fe": 48, "P": 21}, "structure": {"method": "A learned potential's quench, relaxed in r²SCAN by VASP.", "cubic_cell_side_angstrom": 10.264, "positions_angstrom": {"B": [[4.47, 10.03, 10.2], [1.23, 3.22, 9.37], [9.16, 7.05, 5.79], [3.45, 7.09, 6.19], [5.97, 2.58, 9.98], [4.39, 9.42, 8.47], [7.84, 6.63, 7.14], [6.01, 1.49, 4.42], [4.22, 1.3, 4.73], [3.67, 6.28, 9.32], [6.19, 5.39, 0.93], [1.96, 1.7, 10.14], [3.44, 4.62, 5.03], [6.18, 7.09, 6.78]], "Co": [[4.97, 1.3, 2.73], [1.94, 5.18, 9.42], [8.66, 8.54, 3.32], [7.12, 3.67, 5.79], [0.13, 2.34, 0.62], [9.8, 4.29, 9.07], [5.36, 1.77, 6.29], [5.91, 8.72, 9.62], [7.1, 0.27, 3.14], [7.59, 0.89, 5.53], [0.76, 7.39, 0.26], [0.96, 3.32, 7.3], [7.84, 5.07, 2.07], [3.29, 10.13, 3.74], [8.83, 2.64, 7.34], [5.11, 5.71, 5.57], [6.18, 3.25, 1.54]], "Fe": [[5.17, 9.1, 1.9], [2.37, 3.53, 0.8], [5.98, 5.96, 8.83], [2.76, 5.98, 1.35], [9.29, 5.21, 6.54], [9.13, 6.03, 3.89], [1.04, 9.48, 6.7], [0.33, 1.29, 8.72], [2.05, 1.56, 2.04], [4.11, 1.8, 0.39], [9.17, 0.54, 1.61], [2.34, 3.96, 3.36], [4.9, 8.16, 5.13], [10.26, 2.57, 3.32], [2.94, 6.44, 4.36], [7.41, 7.05, 0.32], [8.95, 9.23, 10.02], [1.1, 10.06, 0.68], [7.31, 7.04, 5.13], [4.98, 5.22, 2.67], [5.03, 3.36, 4.3], [0.77, 10.01, 3.62], [6.23, 3.23, 8.18], [6.43, 0.68, 0.75], [3.83, 10.12, 6.47], [6.68, 7.11, 2.65], [3.07, 5.29, 7.1], [3.03, 2.77, 5.76], [4.89, 6.9, 0.68], [9.18, 9.09, 5.63], [1.2, 4.74, 5.27], [0.54, 7.67, 4.5], [2.27, 8.12, 2.4], [4.55, 4.43, 10.08], [2.67, 0.2, 8.84], [8.16, 1.87, 9.66], [0.36, 4.7, 1.38], [5.3, 0.98, 8.78], [4.51, 7.53, 7.78], [2.14, 7.4, 8.12], [7.59, 2.72, 3.55], [3.25, 2.8, 8.51], [7.53, 4.29, 10.06], [9.84, 7.62, 7.67], [0.08, 1.34, 5.77], [3.16, 8.33, 10.1], [8.85, 10.15, 7.78], [6.13, 9.43, 7.05]], "P": [[7.77, 4.71, 7.92], [0.84, 5.61, 7.58], [6.8, 5.07, 4.08], [1.1, 5.89, 3.15], [9.06, 0.66, 3.97], [2.02, 1.31, 7.04], [2.49, 8.65, 5.09], [4.35, 7.34, 2.96], [4.07, 3.21, 2.18], [7.68, 8.15, 8.42], [7.11, 1.29, 7.56], [7.47, 9.0, 1.51], [1.99, 1.67, 4.22], [8.61, 3.07, 1.56], [4.8, 3.86, 6.73], [3.23, 10.1, 1.51], [9.31, 5.98, 0.18], [0.06, 8.51, 1.97], [9.4, 3.43, 5.26], [0.82, 9.06, 8.98], [6.86, 9.18, 4.77]]}}, "density": {"method": "The volume that VASP's r²SCAN gave after the learned potential's quench.", "known_error": "Against 31 measured amorphous metals it was 3% high on average, and its root-mean-square error in a change was 9%.", "g_per_cm3": 6.89}}